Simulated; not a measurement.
{"formula": "BiSc2NbO8", "space_group": "Cmmm", "property": "band gap under pressure", "method": {"name": "r²SCAN, from cells of slightly less and more volume with the shape and atoms relaxed, at 0 K", "program": "dft", "known_error": "In our tests of r²SCAN on nine mostly stiff crystals without moments, the gap's dE/d ln V was on average 1.0 eV from the measured one and its dE/dP 7 meV per GPa, though a soft crystal's error per GPa can be many times that."}, "notes": ["The slopes leave out spin–orbit coupling, which can change them."], "structure": {"cell": {"a": 6.667, "b": 6.891, "c": 6.461}, "sites": [["Bi", "2a", 0, 0, 0], ["Sc", "4l", 0, 0.5, 0.258], ["Nb", "2d", 0, 0, 0.5], ["O", "4g", 0.3053, 0, 0], ["O", "4h", 0.2949, 0, 0.5], ["O", "8n", 0, 0.1912, 0.2631]], "relaxed_in": "r²SCAN", "starting_structure": "a calculated one from the Alexandria database"}, "values": {"gap_slope_with_pressure_meV_per_GPa": 28.9, "gap_slope_with_log_volume_eV": -5.18, "least_direct_gap_slope_with_log_volume_eV": -5.18, "hydrostatic_bulk_modulus_GPa": 180}, "ground_state": {"method": "r²SCAN", "program": "dft", "energy_above_hull_meV_per_atom": 66, "band_gap_eV": 0.88, "band_gap_with_spin_orbit_eV": 0.92, "magnetic_order": "none"}, "notes_on_the_results": {"notes": ["With 2% less and more volume (steps of 0.02 in ln V), and the shape and atoms relaxed, the pressure changes by +3.77 and −3.41 GPa, which is a bulk modulus of 180 GPa. Each 1% of volume changes a by 0.33%, b by 0.47% and c by 0.20%.", "The r²SCAN gap changes by +104 meV when squeezed and by −103 meV when stretched, so dE/d ln V is −5.18 eV and dE/dP is 28.9 meV per GPa.", "The gap stays direct, so the least direct gap has nearly the same slope.", "The remaining notes are on the crystal's structure and ground state.", "At its size, the gap in r²SCAN is typically 20 to 40% too narrow, by our tests, and can be under half the real one."]}, "run_times": {"this_property": ["r²SCAN relaxation in a fixed cell, 6 runs (12 atoms, 256 k-points): from 8 s (1 step) to 16 s (5 steps) on 16 vCPUs (AMD EPYC), summing to 69 s.", "r²SCAN single point with band energies, 3 runs (12 atoms, 150 k-points): from 15 s (bands at 42 k-points) to 16 s (bands at 54 k-points) on 4 vCPUs (AMD EPYC), summing to 47 s.", "Together these used 22 vCPU-minutes."]}}